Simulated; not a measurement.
{"formula": "Rb3Np2ZrS6", "space_group": "C2/m", "property": "Mössbauer parameters", "of": {"nucleus": "237Np"}, "method": {"name": "r²SCAN+rVV10", "program": "dft", "known_error": "In our tests its isomer shifts missed 6 measured ones by 6 mm/s on average, of a range of 92."}, "notes": ["The parameters are for atoms at rest. They are calculated with harder PAW data than usual. Velocities are for the γ ray of 59.54 keV. The coupling is eQVzz, for the ground level's tabulated quadrupole moment Q of +3886 mb (Stone, IAEA, INDC(NDS)-0833, 2021).", "The isomer shift is against NpAl₂, from the density at the nucleus by a straight line that is fitted to the measured shifts of 6 sites. So few sites, of which only one is in a metal, make the known error itself unsure. The one of Np(VI) was missed by 16 mm/s when it was left out of the fit. We haven't compared this nucleus's calculated couplings with measured ones.", "Spin–orbit coupling is left out, which can move the gradients at and beside Np. In our tests it moved some heavy elements' by next to nothing, and Bi's in Bi₂Se₃ by over half.", "The gradients are those of the magnetic state, whose order, uneven filling of the orbitals or slight distortion can give a site a gradient or an asymmetry that the structure's symmetry forbids.", "The remaining notes are on the crystal's structure and ground state.", "A partly filled 5f shell has several states in r²SCAN, and a calculation can end in one that is up to 0.1 eV per atom above the lowest, with another gap and another ranking of the magnetic orders. In our tests, r²SCAN's volumes for metals with moments on uranium, plutonium or americium ran from 6% too small to 15% too large.", "The ground state's moments on neptunium are the spins alone, without the orbital moments that spin–orbit coupling brings. The real moments on neptunium, and their order, may be quite different, and in many such metals they vanish.", "DFT can miss strong correlation in the 5f bands of neptunium, so the real states at the Fermi level may be quite different.", "r²SCAN+rVV10 can give a metal moments that are too large, or that the real one lacks, and can choose the wrong order."], "caution": "The crystal's structure or ground state is in some doubt; see the notes after the results.", "values": {"sites": {"Np": {"isomer_shift_mm_per_s": 21, "quadrupole_coupling_mm_per_s": null}}}, "structure": {"cell": {"a": 7.003, "b": 12.046, "c": 7.971, "beta": 106.67}, "sites": [["Rb", "2a", 0, 0, 0], ["Rb", "4g", 0, 0.3305, 0], ["Np", "4h", 0, 0.1694, 0.5], ["Zr", "2d", 0, 0.5, 0.5], ["S", "4i", 0.2522, 0, 0.6943], ["S", "8j", 0.2251, 0.3421, 0.696]], "relaxed_in": "r²SCAN+rVV10", "starting_structure": "a calculated one from the Alexandria database"}, "ground_state": {"method": "r²SCAN+rVV10", "program": "dft", "energy_above_hull_meV_per_atom": 31, "magnetic_order": "antiferromagnetic", "kind_of_order_is_decided_in_this_method": false}, "notes_on_the_results": {"notes": ["At Np the calculation gives a quadrupole coupling eQVzz of +22.37 mm/s, from Vzz = +11.4 at 61° to its shortest bond (to S) and η = 0.55, with Vzz in 10²¹ V/m².", "No quadrupole coupling is given as a value, since the f shell may be partly filled, and this calculation can't be relied on for which of its orbitals are filled.", "No hyperfine field is given, since at Np it usually comes mostly from the 5f electrons' orbital moment, which needs spin–orbit coupling.", "The remaining notes are on the crystal's structure and ground state.", "The magnetic order is undecided, since the lowest states are too close to rank with confidence."]}, "run_times": {"this_property": ["r²SCAN+rVV10 single point with electric field gradients (24 atoms, 324 k-points, spin-polarised, 800 eV cutoff): 9.8 min on 32 vCPUs (Intel Xeon).", "r²SCAN+rVV10 single point with electric field gradients (24 atoms, 147 k-points, spin-polarised, 800 eV cutoff): 16 min on 16 vCPUs (Intel Xeon).", "Together these used 9.4 vCPU-hours."]}}